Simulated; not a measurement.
{"about": "The threshold displacement energy is the least kinetic energy that one atom of a crystal has to be given for a defect to be left behind. It decides which ions and electrons damage the crystal in plasma etching, ion implantation and electron microscopy, and it depends strongly on the direction of the kick.", "case": "Te, bonded to 3 Sb, in Sb2Te3 (tetradymite structure), kicked in one direction (random direction 5, along [0.09 0.91 −1 0.08], 16° from pointing at a bonded neighbour)", "series": ["Displacing Te, bonded to 3 Sb, in Sb2Te3 (tetradymite structure), as the kick's direction (indexed in hexagonal axes) changes", "Displacing an atom X, bonded to 3 A, in crystals A2X3 of the tetradymite structure, with the kick's direction fixed (random direction 5, along [0.09 0.91 −1 0.08], 16° from pointing at a bonded neighbour), as the crystal changes"], "method": "Born–Oppenheimer molecular dynamics in r²SCAN, in VASP (plane waves to 300 eV, the PAW files Sb, Te, one mean-value k-point, no spin, and Gaussian smearing of 0.1 eV), in a cell of 140 atoms at the lattice constants of r²SCAN+rVV10. One atom of the relaxed crystal is given the kick, and our own velocity Verlet integrator moves the atoms on VASP's forces. Friction on the half of the atoms that lie farthest from the kick stands in for the rest of the crystal. A trajectory ends once every atom is back on a site of its own element, though not necessarily its first one, or once the damage has stopped changing. What is left is then relaxed, and counts as damage if an atom is still out of place and the cell lies over 0.5 eV above the perfect one. The kick is raised in strides of 20%, or more while no atom gets far, and the first stride that leaves damage is halved. Where an atom first went over 1.8 bonds and came back, at under two thirds of the threshold, the kicks 9.5% on either side are tried too. This is the bulk crystal, in which the next layer stops an atom that would leave a monolayer.", "limits": "The nuclei are classical and start at rest, with no thermal or zero-point motion, which would blur the threshold. The electrons stay in their lowest state without spin, so excited states and doping play no part. The cell as a whole is neutral, though a vacancy and an interstitial in it can take opposite charges. Damage counts as lasting if it's still there at the end, however small the barrier to its healing, so much of it may not survive at room temperature. A stronger kick doesn't always leave more damage, and a narrow window of damage can be missed between the kicks that were tried, or below them.", "tests_of_the_method": "The cell's size, the friction and the rules for ending a trajectory were tested without DFT, on 180 thresholds in eight classical models of Si, diamond, SiC, GaN, CdTe, quartz and MgO, against longer runs in cells of about 4,000 atoms with no friction, and with the damage relaxed in both. Of the thresholds for any damage, 60% were the same and 86% within 20%, but 8% differed by over a factor of 1.5, and those for a vacancy and an interstitial did about as well. In the same models a search in steps of 9.5% found a lower window of damage in a tenth of the cases, a median 30% lower. The PAW files' errors at short range are from two free atoms' energy in r²SCAN, in VASP at 400 eV, less that with all electrons, in PySCF. Of 24 relaxed vacancy–interstitial pairs that were drawn at random (in Al2O3, AlN, GaAs, Ge, MgO, Si3N4, SiC, SiGe, SiO2), and run for 0.5 ps at about 250 K, 24 lasted. ", "lab_check": "In crystals of this sort these thresholds haven't been checked against measurements. In oxides, the same method's least thresholds for O came out 60% and 72% under two measured ones.", "crystal_in_r²SCAN": {"name": "Sb2Te3 (tetradymite structure)", "axes_in_which_directions_are_indexed_Å": {"a": [4.286, 0.0, 0.0], "b": [-2.143, 3.712, 0.0], "c": [0.0, 0.0, 31.085]}, "volume_per_atom_Å³": 32.96, "masses_Da": {"Sb": 121.76, "Te": 127.6}, "shortest_distance_between_the_supercell's_images_Å": 17.2, "the_struck_atom's_bonds_Å": {"Sb": [2.99, 3.0, 3.01]}, "note": "The cell, and so its axes and volume, are r²SCAN+rVV10's.", "the_struck_atom's_Bader_charge": -0.34, "mean_Bader_charges": {"Sb": 0.59, "Te": -0.39}}, "direction": {"name": "random direction 5, along [0.09 0.91 −1 0.08], 16° from pointing at a bonded neighbour", "unit_vector": [0.077, 0.941, 0.329], "atoms_near_its_line": [{"element": "Sb", "ahead_Å": 2.88, "aside_Å": 0.82}, {"element": "Te", "ahead_Å": 3.33, "aside_Å": 2.7}, {"element": "Te", "ahead_Å": 3.65, "aside_Å": 2.23}]}, "threshold_displacement_energy_in_r²SCAN": {"for_any_lasting_damage": {"eV": 16.4, "between_eV": [15.7, 17.2]}, "for_a_vacancy_and_an_interstitial": {"eV": 16.4, "between_eV": [15.7, 17.2]}, "about": "Each is the middle of the two kicks that it lies between. The second needs an empty site: one that is left over when as many sites as possible are each given an atom of their own, within 0.8 of their shortest bond, or 0.65 for an atom of another element that has a nearer site. The second is usually sought up to three times the first, or 153 eV. The first also counts switched bonds and swapped atoms, if they cost over 0.5 eV. Either counts damage among any of the crystal's elements, and not only the struck one."}, "kicks_tried_in_r²SCAN": [{"kick_eV": 6.91, "outcome": "no damage: the crystal healed", "farthest_move_of_the_struck_atom_Å": 1.2, "most_kinetic_energy_of_another_atom_eV": 3.6, "fs": 213, "steps": 37, "drift_in_energy_as_percent_of_the_kick": -0.6}, {"kick_eV": 11.9, "outcome": "no damage: the crystal healed", "farthest_move_of_the_struck_atom_Å": 1.74, "most_kinetic_energy_of_another_atom_eV": 6.6, "fs": 377, "steps": 68, "drift_in_energy_as_percent_of_the_kick": -0.7}, {"kick_eV": 14.3, "outcome": "no damage: the crystal healed", "farthest_move_of_the_struck_atom_Å": 2.2, "most_kinetic_energy_of_another_atom_eV": 8.1, "fs": 452, "steps": 83, "drift_in_energy_as_percent_of_the_kick": -0.8}, {"kick_eV": 15.7, "outcome": "no damage: the crystal healed", "farthest_move_of_the_struck_atom_Å": 2.58, "most_kinetic_energy_of_another_atom_eV": 8.9, "fs": 660, "steps": 112, "drift_in_energy_as_percent_of_the_kick": -0.5}, {"kick_eV": 17.2, "outcome": "damage (empty sites: 1 Sb; atoms between sites or sharing one: 1 Sb)", "farthest_move_of_the_struck_atom_Å": 2.86, "most_kinetic_energy_of_another_atom_eV": 9.9, "stored_energy_eV": 1.11, "fs": 1091, "steps": 171, "drift_in_energy_as_percent_of_the_kick": -0.6}], "course_of_the_weakest_damaging_kick_in_r²SCAN": {"kick_eV": 17.2, "columns": ["fs", "the struck atom's distance from its site, Å", "its kinetic energy, eV", "the cell's potential energy, eV"], "rows": [[7.4, 0.38, 16.79, 0.4], [11.89, 0.6, 15.86, 1.31], [16.55, 0.82, 13.87, 3.17], [24.46, 1.15, 8.03, 7.6], [35.33, 1.41, 2.9, 6.35], [53.07, 1.61, 2.4, 5.97], [80.04, 1.86, 1.95, 7.13], [117.18, 2.23, 1.19, 8.76], [177.42, 2.67, 0.19, 8.1], [265.59, 2.86, 0.1, 9.55], [393.09, 2.45, 0.17, 7.69], [588.09, 1.41, 0.7, 6.34], [880.59, 0.6, 0.04, 5.06]], "highest_potential_energy": {"eV": 10.39, "as_percent_of_the_kick": 60, "fs": 129.5, "the_struck_atom's_distance_from_its_site_Å": 2.34}, "most_kinetic_energy_of_another_atom": {"element": "Sb", "eV": 9.89, "fs": 44.4}, "closest_approaches_Å": {"Sb–Sb": 3.18, "Sb–Te": 2.0, "Te–Te": 2.52}, "error_of_the_PAW_files_for_two_free_atoms_that_close_as_percent_of_the_kick": {"Sb–Te": 0.2}}, "what_it_leaves_in_r²SCAN": {"kick_eV": 17.2, "the_struck_atom_ends": "on its own site, 0.0 Å from its start", "empty_sites": [{"element": "Sb", "from_the_struck_atom's_site_Å": 9.33}], "atoms_out_of_place": 1, "those_atoms": [{"atom": "another Sb (number 35)", "moved_Å": 2.58, "nearest_site": "Sb", "from_that_site_Å": 2.58, "from_the_nearest_empty_site_or_its_periodic_image_Å": 2.58, "neighbours_Å": [["Te", 2.88], ["Te", 2.89], ["Te", 2.9], ["Te", 3.3], ["Te", 3.32], ["Te", 3.32]]}], "atoms_that_took_a_like_atom's_site": 0, "stored_energy_eV": 1.11, "stored_as_percent_of_the_kick": 6}, "energies_by_method": {"about": "Single points in VASP, without spin, on the r²SCAN structures from the kick of 17.2 eV, each less the perfect cell's energy in the same method. They show how far the methods agree on the energies behind the threshold, and aren't thresholds themselves.", "potential_energy_of_its_highest_frame": {"r²SCAN": {"eV": 10.39}, "PBEsol": {"eV": 9.56, "percent_over_r²SCAN": -8.0}, "RPBE": {"eV": 10.13, "percent_over_r²SCAN": -2.5}, "HSE06": {"eV": 10.08, "percent_over_r²SCAN": -3.0}, "with_other_settings": {"r²SCAN on four k-points": {"eV": 10.37, "percent_over_r²SCAN": -0.2}, "r²SCAN at 500 eV, with the PAW files Sb_d_GW, Te_GW": {"eV": 10.26, "percent_over_r²SCAN": -1.3}}, "the_methods_agree_on_its_sign": true}, "energy_stored_in_the_relaxed_damage": {"r²SCAN": {"eV": 1.11}, "PBEsol": {"eV": 1.0, "percent_over_r²SCAN": -10.5}, "RPBE": {"eV": 1.13, "percent_over_r²SCAN": 1.6}, "HSE06": {"eV": 0.98, "percent_over_r²SCAN": -12.0}, "with_other_settings": {"r²SCAN on four k-points": {"eV": 1.11, "percent_over_r²SCAN": -0.4}, "r²SCAN at 500 eV, with the PAW files Sb_d_GW, Te_GW": {"eV": 1.11, "percent_over_r²SCAN": -0.7}}, "the_methods_agree_on_its_sign": true}, "spin": "In r²SCAN, a start from parallel moments on the atoms around the damage finds no lower state with spin."}, "projectiles_from_r²SCAN's_threshold_for_any_damage": {"about": "The least energy with which each could hand a free atom of this element 16.4 eV, in one head-on collision. These aren't a real ion's thresholds: it loses energy on its way in and pushes on several atoms at once, but in a compound can hand on more by way of another element's atom.", "ions_eV": {"H": 527.0, "He": 139.0, "B": 56.9, "F": 36.3, "Ar": 22.6, "As": 17.6, "Xe": 16.4}, "electron_keV": 601.0}, "doubts": ["Some of these results are doubtful; see the notes after them."], "structures": {"about": "Lengths are in Å, positions are Cartesian, and atoms are counted from 0.", "primitive_cell": {"symbols": ["Sb", "Sb", "Te", "Te", "Te"], "cell": [[2.1429, 1.2372, 10.3616], [-2.1429, 1.2372, 10.3616], [0.0, -2.4744, 10.3616]], "positions": [[0.0, 0.0, 12.3389], [0.0, 0.0, 18.7458], [0.0, 0.0, 0.0], [0.0, 0.0, 6.6796], [0.0, 0.0, 24.4051]]}, "struck_atom_of_the_primitive_cell": 3, "supercell_in_primitive_vectors": [[-4, 1, 2], [0, 3, -4], [0, -4, 3]], "struck_atom_of_the_supercell": {"number": 3, "starts_at": [-2.148, -13.604, -14.039]}, "supercell_after_the_kick_of_17.2_eV": {"symbols": ["Sb", "Sb", "Te", "Te", "Te", "Sb", "Sb", "Te", "Te", "Te", "Sb", "Sb", "Te", "Te", "Te", "Sb", "Sb", "Te", "Te", "Te", "Sb", "Sb", "Te", "Te", "Te", "Sb", "Sb", "Te", "Te", "Te", "Sb", "Sb", "Te", "Te", "Te", "Sb", "Sb", "Te", "Te", "Te", "Sb", "Sb", "Te", "Te", "Te", "Sb", "Sb", "Te", "Te", "Te", "Sb", "Sb", "Te", "Te", "Te", "Sb", "Sb", "Te", "Te", "Te", "Sb", "Sb", "Te", "Te", "Te", "Sb", "Sb", "Te", "Te", "Te", "Sb", "Sb", "Te", "Te", "Te", "Sb", "Sb", "Te", "Te", "Te", "Sb", "Sb", "Te", "Te", "Te", "Sb", "Sb", "Te", "Te", "Te", "Sb", "Sb", "Te", "Te", "Te", "Sb", "Sb", "Te", "Te", "Te", "Sb", "Sb", "Te", "Te", "Te", "Sb", "Sb", "Te", "Te", "Te", "Sb", "Sb", "Te", "Te", "Te", "Sb", "Sb", "Te", "Te", "Te", "Sb", "Sb", "Te", "Te", "Te", "Sb", "Sb", "Te", "Te", "Te", "Sb", "Sb", "Te", "Te", "Te", "Sb", "Sb", "Te", "Te", "Te"], "cell": [[-10.7144, -8.6604, -10.3616], [-6.4286, 13.6091, -10.3616], [8.5715, -12.3719, -10.3616]], "positions": [[-2.15, -13.62, -8.38], [-2.16, -13.63, -2.04], [-2.14, -13.59, -20.72], [-2.12, -13.6, -14.05], [-2.14, -13.6, 3.69], [-4.27, -9.94, -8.5], [-4.31, -9.93, -1.92], [-4.29, -9.9, -20.73], [-4.27, -9.89, -14.03], [-4.27, -9.9, 3.69], [-6.45, -6.14, -8.45], [-6.48, -6.21, -1.94], [-6.43, -6.21, -20.71], [-6.41, -6.17, -14.02], [-6.44, -6.19, 3.68], [-6.45, -8.68, 2.02], [-6.42, -8.67, 8.36], [-6.42, -8.66, -10.39], [-6.46, -8.68, -3.64], [-6.67, -8.81, 14.06], [-8.6, -2.45, -8.39], [-8.59, -2.48, -2.02], [-8.57, -2.48, -20.74], [-8.56, -2.46, -14.05], [-8.57, -2.48, 3.67], [-8.57, -4.96, 1.95], [-8.48, -4.99, 8.5], [-8.6, -4.93, -10.36], [-8.59, -4.98, -3.68], [-8.58, -4.95, 14.02], [-10.72, 1.24, -8.39], [-10.7, 1.36, -1.87], [-10.72, 1.22, -20.74], [-10.72, 1.26, -14.06], [-10.72, 1.24, 3.64], [-2.15, -6.17, -5.81], [-2.14, -6.18, -1.85], [-2.16, -6.2, -20.7], [-2.14, -6.18, -14.07], [-2.15, -6.18, 3.68], [-2.15, -8.67, 1.98], [-2.13, -8.65, 8.36], [-2.13, -8.61, -10.37], [-2.12, -8.66, -3.61], [-1.89, -8.79, 14.05], [-4.36, -2.48, -8.49], [-4.29, -2.41, -1.94], [-4.28, -2.48, -20.72], [-4.29, -2.49, -14.03], [-4.29, -2.47, 3.69], [-4.31, -4.94, 1.98], [-4.28, -4.96, 8.37], [-4.25, -4.97, -10.36], [-4.29, -4.95, -3.62], [-4.31, -4.67, 14.05], [-6.43, 1.26, -8.36], [-6.43, 1.25, -2.0], [-6.42, 1.22, -20.74], [-6.42, 1.25, -14.05], [-6.45, 1.24, 3.65], [-6.44, -1.23, 2.0], [-6.42, -1.25, 8.36], [-6.46, -1.22, -10.37], [-6.43, -1.24, -3.69], [-6.44, -1.25, 14.02], [-8.61, 2.44, 1.88], [-8.51, 2.45, 8.44], [-8.57, 2.48, -10.36], [-8.58, 2.5, -3.68], [-8.56, 2.48, 14.05], [2.16, -8.66, 1.98], [2.15, -8.67, 8.37], [2.15, -8.66, -10.39], [2.2, -8.69, -3.63], [2.15, -8.64, 14.02], [0.03, -2.49, -8.49], [0.02, -2.43, -1.93], [0.0, -2.45, -20.7], [0.01, -2.49, -14.03], [0.0, -2.47, 3.68], [-0.01, -4.94, 2.0], [-0.08, -5.0, 8.49], [-0.04, -4.97, -10.36], [0.01, -4.93, -3.61], [-0.01, -4.96, 14.02], [-2.13, 1.21, -8.36], [-2.13, 1.26, -1.96], [-2.14, 1.25, -20.73], [-2.14, 1.23, -14.05], [-2.16, 1.25, 3.69], [-2.16, -1.22, 2.0], [-2.14, -1.26, 8.37], [-2.15, -1.24, -10.38], [-2.14, -1.18, -3.63], [-2.14, -1.27, 14.04], [-4.29, 2.52, 1.98], [-4.26, 2.46, 8.4], [-4.27, 2.46, -10.35], [-4.29, 2.48, -3.69], [-4.26, 2.46, 14.04], [-6.41, 6.23, 1.89], [-6.36, 6.17, 8.42], [-6.4, 6.18, -10.34], [-6.43, 6.21, -3.67], [-6.43, 6.18, 14.06], [6.45, -8.67, 1.98], [6.44, -8.62, 8.34], [6.43, -8.63, -10.35], [6.44, -8.68, -3.69], [6.43, -8.66, 14.04], [4.27, -4.95, 1.99], [4.27, -4.92, 8.34], [4.31, -4.93, -10.36], [4.3, -4.95, -3.7], [4.3, -4.95, 14.05], [2.15, -1.23, 1.97], [2.14, -1.28, 8.34], [2.14, -1.24, -10.34], [2.14, -1.22, -3.68], [2.14, -1.25, 14.08], [-0.02, 2.49, 1.99], [0.0, 2.45, 8.41], [0.03, 2.45, -10.33], [0.01, 2.5, -3.69], [0.01, 2.47, 14.04], [-0.03, -0.01, 12.37], [0.01, 0.02, 18.73], [0.0, 0.02, 0.0], [-0.01, 0.0, 6.67], [0.0, 0.01, 24.37], [-2.13, 6.19, 1.97], [-2.09, 6.19, 8.31], [-2.12, 6.18, -10.36], [-2.15, 6.2, -3.7], [-2.14, 6.18, 14.04], [-4.3, 9.89, 2.01], [-4.28, 9.9, 8.38], [-4.28, 9.9, -10.36], [-4.29, 9.89, -3.69], [-4.27, 9.91, 14.0]]}}, "notes_on_the_results": {"doubts": ["At 17.2 eV an atom ends 0.86 bonds from its own site, close to where that site would count as empty or not, so the threshold for a vacancy may rest on our choice of that limit."]}, "run_times": ["r²SCAN+rVV10 relaxation of the crystal's own cell in VASP (5 atoms): 5,179 s on 16 vCPUs (AMD EPYC).", "r²SCAN relaxation in VASP (140 atoms): 598 s on 32 vCPUs (AMD EPYC).", "a leg of a r²SCAN trajectory in VASP, 8 runs (140 atoms): 182 to 3,764 s each on 32 vCPUs (AMD EPYC, Intel Xeon).", "r²SCAN relaxation after a trajectory, in VASP (140 atoms): 1,080 s on 32 vCPUs (AMD EPYC).", "single points in VASP (r²SCAN, PBEsol, RPBE), 3 runs (140 atoms): 188 to 312 s each on 32 vCPUs (AMD EPYC).", "single point in VASP (r²SCAN), 7 runs (140 atoms): 331 to 4,150 s each on 32 vCPUs (AMD EPYC, Intel Xeon).", "single points in VASP (r²SCAN, HSE06), 3 runs (140 atoms): 3,532 to 4,995 s each on 32 vCPUs (AMD EPYC, Intel Xeon).", "r²SCAN single point in VASP, with Bader's charges by critic2 (140 atoms): 302 s on 32 vCPUs (Intel Xeon)."]}